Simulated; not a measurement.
{"formula": "AgCrZrS4", "space_group": "Imma", "property": "refractive index and optical absorption", "method": {"name": "r²SCAN by independent particles, moved to HSE06's gap, without excitons, local fields, phonons or spin–orbit coupling", "program": "dft", "known_error": "We have no test on magnets, and in our tests on 54 other crystals with direct gaps over 1.2 eV, it missed the refractive index measured below the gap by 3% on average."}, "notes": ["In a magnet one shift for all transitions is crude, and those within an ion's own shell, which colour many such crystals, are missing.", "HSE06 can open a false gap in a magnetic chalcogenide, pnictide or intermetallic compound of V, Cr, Fe, Co or Ni that is really a metal, or make a real gap far too wide: in one of our tests three times the measured one.", "The onsets share the error of HSE06's gap. In our tests on 44 magnetic insulators of 3d metals, HSE06 missed the measured gap, mostly an edge of absorption, by 0.7 eV on average, and was usually too wide.", "The remaining notes are on the crystal's structure and ground state.", "r²SCAN can choose the wrong magnetic order, or give one to a crystal that really has none."], "caution": "Some of these results are doubtful; see the notes after them.", "structure": {"cell": {"a": 7.368, "b": 7.526, "c": 10.385}, "sites": [["Ag", "4e", 0, 0.25, 0.6387], ["Cr", "4c", 0.25, 0.25, 0.25], ["Zr", "4a", 0, 0, 0], ["S", "8h", 0, 0.0365, 0.2457], ["S", "8i", 0.2371, 0.25, 0.0137]], "relaxed_in": "r²SCAN", "starting_structure": "a calculated one from the Materials Project"}, "values": {"refractive_index_at_long_wavelengths": 2.97, "electronic_permittivity": 8.8, "refractive_index_at_589_nm": 3.54, "refractive_index_at_589_nm_by_polarisation": {"along a": 3.5, "along b": 3.64, "along c": 3.49}, "birefringence_at_long_wavelengths": 0.038, "birefringence_at_589_nm": 0.147, "abbe_number": null, "onset_of_direct_absorption_at_1_per_μm_eV": 1.5, "onset_above_band_gap_eV": 0.09, "onset_of_direct_absorption_at_10_per_μm_eV": 2.17, "direct_absorption_at_589_nm_per_μm": 7.2, "efficiency_of_an_ideal_solar_cell_0.5_μm_thick_by_direct_absorption_percent": 29.6}, "ground_state": {"method": "r²SCAN", "program": "dft", "energy_above_hull_meV_per_atom": 6, "magnetic_order": "antiferromagnetic"}, "notes_on_the_results": {"notes": ["Every transition is moved up by 0.53 eV, which makes the least direct gap 1.41 eV, as in HSE06. That is also its band gap.", "The transition across r²SCAN's least direct gap is weak: its Kane energy 2|p|²/m is 0.33 eV, as a mean over polarisations (0.00 along a, 0.00 along b and 0.98 along c). The first transition at that point whose mean Kane energy is 1 eV or more lies 0.75 eV higher.", "Some polarisation reaches 1 per μm at 1.45 eV, and at 1.59 eV all of them do, a spread of 0.14 eV. By axis, it is first reached at 1.49 eV along a, 1.59 eV along b and 1.45 eV along c.", "Up to 8 eV, the mean ε₂, smoothed by 0.1 eV, has peaks of 11 at 3.4 eV and 7.2 at 6.0 eV.", "Light of 589 nm lies above the direct gap, so the index there is the real part of a complex one, which we haven't tested and which can change fast with the wavelength. The mean index rises by 0.0629 from 656 to 486 nm, for an Abbe number of 40.5, which doesn't count, since the crystal absorbs at or near those wavelengths.", "Sunlight (AM1.5G) offers 32.7 mA/cm² above the band gap of 1.41 eV, of which a film 500 nm thick on a mirror, with no reflection at its front, absorbs 29.1. With only the radiative loss of a perfect absorber with that gap, a film's efficiency would be 29.6%.", "The remaining notes are on the crystal's structure and ground state.", "The crystal's relaxation began in space group Ima2 with 14 atoms in the primitive cell, and ended within 0.03 Å of the higher symmetry of space group Imma.", "Learned potentials relaxed some other structures of this formula and put them higher, and DFT didn't calculate them, so one may still be lower.", "Without a U, the gap in r²SCAN of a compound with moments on an open d shell can be several times too narrow."]}, "run_times": {"this_property": ["HSE06 single point with band energies (28 atoms, 18 k-points, bands at 6 k-points, spin-polarised): 74 s on 32 vCPUs (Intel Xeon).", "r²SCAN single point with independent-particle optics (28 atoms, 64 k-points, 288 bands, k·p interpolation between the k-points, spin-polarised): 3.1 min on 16 vCPUs (AMD EPYC).", "r²SCAN single point with independent-particle optics (28 atoms, 64 k-points, 1 k-point for the optics, 80 empty bands, spin-polarised): 63 s on 16 vCPUs (AMD EPYC).", "Together these used 1.8 vCPU-hours."]}}